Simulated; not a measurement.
{"formula": "CsUO2(NO3)3", "space_group": "R-3c", "property": "phonon spectrum", "method": {"name": "harmonic phonons by finite displacements in r²SCAN", "program": "The DFT code for the forces and phonopy 4.13 for the interpolation, with our own scripts for the force constants and sums", "known_error": "In our tests of r²SCAN on insulators without moments, the highest optical frequency at Γ, without any longitudinal shift, was typically 1.3% from the measured one (91 crystals) and the entropy at 298 K 1.2% (62), with nine in ten within about 6 and 4%, but one soft polar mode was 30% too low."}, "notes": ["The force constants are from frozen waves at 4 distinct wavevectors, on a superlattice that is at least 17 Å across.", "The LO–TO splitting is from Born charges and ε∞ found by perturbation theory with r²SCAN.", "The optical frequencies at Γ are without the shift of the longitudinal modes.", "The sums over the modes are given whether or not the crystal survives to each temperature, and leave out anharmonicity and thermal expansion.", "An instability between the calculated wavevectors could be missed, as could a weak one to a uniform strain.", "The Debye temperature is that of a Debye spectrum with the same mean frequency, and can lie far from the usual one, which rests on the sound waves.", "The dispersion's lines are in the reciprocal axes of the conventional cell, and run from Γ up to the wave that doubles the primitive cell. A point with * is interpolated, which is least sure for the lowest branches, and can make a real mode imaginary. At ζ = 0 the longitudinal modes have their shift for that direction. Only the lowest and the highest modes are listed, and … stands for the rest.", "Wavevectors q are in the reciprocal axes of the conventional cell.", "The vibrations are calculated without spin–orbit coupling, which can shift them with such heavy atoms.", "The remaining notes are on the crystal's structure and ground state.", "Where empty 5f levels set the gap, that in r²SCAN can be far narrower than a hybrid functional's, and we haven't tested it against measurement.", "With spin–orbit coupling a gap in r²SCAN is usually too narrow, so it needn't be nearer the real one than the gap without."], "caution": "Some of these results are doubtful; see the notes after them.", "values": {"has_imaginary_modes": null, "highest_frequency_cm-1": 1577, "optical_frequencies_at_gamma_cm-1": [33, 33, 38, 38, 44, 44, 45, 55, 55, 58, 66, 66, 67, 68, 77, 86, 91, 91, 96, 98, 98, 100, 100, 107, 107, 111, 122, 122, 131, 150, 150, 162, 171, 205, 205, 206, 206, 215, 215, 215, 215, 223, 223, 224, 227, 239, 239, 246, 246, 260, 260, 262, 262, 714, 715, 718, 718, 718, 718, 740, 740, 741, 741, 749, 753, 806, 806, 806, 807, 807, 807, 876, 882, 953, 959, 1051, 1051, 1052, 1052, 1054, 1055, 1270, 1283, 1283, 1287, 1299, 1299, 1536, 1536, 1539, 1542, 1542, 1572], "highest_longitudinal_frequency_at_gamma_cm-1": 1577, "frequencies_at_zone_boundary_cm-1": {"q = (0, 1/2, 1)": [17, 24, 25, 26, 26, 33, 40, 42, 43, 48, 56, 56, 59, 59, 67, 71, 72, 75, 82, 91, 92, 93, 94, 95, 104, 105, 105, 106, 118, 123, 133, 137, 141, 143, 165, 168, 206, 206, 207, 210, 214, 215, 216, 217, 223, 224, 225, 227, 240, 242, 243, 245, 258, 259, 267, 270, 714, 714, 718, 718, 719, 719, 740, 741, 741, 742, 751, 752, 806, 806, 806, 806, 807, 807, 877, 883, 955, 963, 1052, 1052, 1052, 1052, 1055, 1055, 1274, 1277, 1295, 1295, 1296, 1297, 1536, 1538, 1540, 1543, 1562, 1573], "q = (1/2, 0, 1/2)": [18, 18, 29, 29, 33, 33, 42, 42, 45, 45, 50, 50, 59, 59, 69, 69, 74, 74, 86, 86, 93, 93, 99, 99, 102, 102, 107, 107, 115, 115, 137, 137, 142, 142, 167, 167, 204, 204, 209, 209, 214, 214, 217, 217, 223, 223, 226, 226, 242, 242, 245, 245, 262, 262, 268, 268, 714, 714, 718, 718, 719, 719, 740, 740, 742, 742, 751, 751, 806, 806, 806, 806, 807, 807, 879, 879, 958, 958, 1052, 1052, 1052, 1052, 1055, 1055, 1274, 1274, 1296, 1296, 1300, 1300, 1537, 1537, 1540, 1540, 1572, 1572], "q = (0, 0, 3/2)": [23, 23, 23, 23, 37, 37, 44, 44, 44, 44, 58, 58, 58, 58, 60, 60, 72, 72, 91, 91, 91, 91, 94, 94, 106, 106, 106, 106, 122, 122, 136, 136, 136, 136, 168, 168, 207, 207, 207, 207, 215, 215, 215, 215, 223, 223, 227, 227, 243, 243, 243, 243, 261, 261, 261, 261, 715, 715, 718, 718, 718, 718, 741, 741, 741, 741, 752, 752, 806, 806, 806, 806, 807, 807, 881, 881, 967, 967, 1052, 1052, 1052, 1052, 1055, 1055, 1278, 1278, 1292, 1292, 1292, 1292, 1540, 1540, 1540, 1540, 1559, 1559]}, "dispersion_cm-1": {"(ζ, 0, 0)": {"ζ = 0": [0, 0, 0, 33, 33, 38, 40, 44, 44, 45, 55, 58, 59, 66, 67, 68, 68, 77, 86, "…", 1536, 1539, 1542, 1542, 1572, 1577], "ζ = 3/4*": [12, 21, 25, 30, 32, 36, 42, 43, 43, 48, 52, 55, 58, 62, 62, "…", 1538, 1541, 1542, 1559, 1569], "ζ = 3/2": [17, 24, 25, 26, 26, 33, 40, 42, 43, 48, 56, 56, 59, 59, 67, "…", 1538, 1540, 1543, 1562, 1573]}, "(ζ, ζ, 0)": {"ζ = 0": [0, 0, 0, 33, 33, 38, 40, 44, 44, 45, 55, 58, 59, 66, 67, 68, 68, 77, 86, "…", 1536, 1539, 1542, 1542, 1572, 1577], "ζ = 1/3*": [14, 19, 19, 25, 33, 36, 39, 44, 45, 50, 50, 54, 55, 60, 69, "…", 1538, 1540, 1541, 1569, 1574], "ζ = 1/2": [17, 24, 25, 26, 26, 33, 40, 42, 43, 48, 56, 56, 59, 59, 67, "…", 1538, 1540, 1543, 1562, 1573]}, "(0, 0, ζ)": {"ζ = 0": [0, 0, 0, 33, 33, 38, 38, 44, 44, 45, 55, 55, 61, 66, 66, 67, 68, 80, 91, 91, 96, 98, 98, 99, "…", 1299, 1299, 1536, 1536, 1539, 1542, 1542, 1572], "ζ = 3/4*": [10, 10, 31, 32, 32, 33, 39, 39, 47, 47, 54, 54, 60, 64, 64, 67, 70, 76, 90, 90, 93, 95, 95, "…", 1297, 1297, 1537, 1537, 1541, 1541, 1546, 1569], "ζ = 3/2": [23, 23, 23, 23, 37, 37, 44, 44, 44, 44, 58, 58, 58, 58, 60, 60, 72, 72, 91, 91, 91, 91, 94, 94, 106, 106, 106, 106, 122, 122, 136, 136, 136, 136, 168, 168, 207, 207, 207, 207, 215, 215, 215, 215, 223, 223, "…", 1055, 1055, 1278, 1278, 1292, 1292, 1292, 1292, 1540, 1540, 1540, 1540, 1559, 1559]}}, "density_of_states": {"bin_width_cm-1": 100, "percent_of_modes": [25, 12, 21, 0, 0, 0, 0, 12, 8, 2, 6, 0, 6, 0, 0, 6]}, "mean_frequency_cm-1": 502, "mean_frequency_by_element_cm-1": {"Cs": 55, "U": 135, "N": 926, "O": 460}, "debye_temperature_of_the_mean_frequency_K": 963, "widest_gap_cm-1": 437, "branch_groups": [{"branches": 34, "range_cm-1": [0, 150], "kinetic_energy_percent": {"O": 63, "Cs": 18, "U": 12}}, {"branches": 2, "range_cm-1": [162, 171], "kinetic_energy_percent": {"O": 84, "U": 12}}, {"branches": 12, "range_cm-1": [204, 228], "kinetic_energy_percent": {"O": 89}}, {"branches": 4, "range_cm-1": [239, 246], "kinetic_energy_percent": {"O": 94}}, {"branches": 4, "range_cm-1": [258, 277], "kinetic_energy_percent": {"O": 65, "U": 30}}, {"branches": 6, "range_cm-1": [714, 719], "kinetic_energy_percent": {"O": 96}}, {"branches": 6, "range_cm-1": [740, 753], "kinetic_energy_percent": {"O": 93}}, {"branches": 6, "range_cm-1": [806, 809], "kinetic_energy_percent": {"N": 76, "O": 24}}, {"branches": 2, "range_cm-1": [876, 884], "kinetic_energy_percent": {"O": 100}}, {"branches": 2, "range_cm-1": [953, 988], "kinetic_energy_percent": {"O": 88, "U": 12}}, {"branches": 6, "range_cm-1": [1051, 1056], "kinetic_energy_percent": {"O": 97}}, {"branches": 6, "range_cm-1": [1270, 1307], "kinetic_energy_percent": {"N": 71, "O": 29}}, {"branches": 6, "range_cm-1": [1536, 1577], "kinetic_energy_percent": {"N": 67, "O": 33}}], "zero_point_energy_meV_per_atom": 93.3, "vibrational_free_energy_meV_per_atom": {"50 K": 92, "100 K": 88, "200 K": 72, "298 K": 49, "600 K": -52, "1000 K": -236}, "vibrational_entropy_J_per_K_mol_atoms": {"50 K": 5.1, "100 K": 10.9, "200 K": 19.4, "298 K": 25.4, "600 K": 38.4, "1000 K": 49.7}, "isochoric_heat_capacity_J_per_K_mol_atoms": {"50 K": 6.3, "100 K": 10.4, "200 K": 13.9, "298 K": 16.3, "600 K": 20.9, "1000 K": 23.1}, "isochoric_specific_heat_at_298_K_J_per_g_K": 0.442, "mean_on_site_force_constant_N_per_m": {"Cs": 28, "U": 805, "N": 936, "O": 362}, "rms_displacement_along_one_axis_at_298_K_Å": null, "rms_displacement_along_one_axis_at_0_K_Å": null, "rms_displacement_by_axis_at_298_K_Å": null}, "structure": {"cell": {"a": 9.688, "c": 19.514}, "sites": [["Cs", "6b", 0, 0, 0], ["U", "6a", 0, 0, 0.25], ["N", "18e", 0.3012, 0, 0.25], ["O", "12c", 0, 0, 0.1595], ["O", "18e", 0.4262, 0, 0.25], ["O", "36f", 0.0384, 0.4999, 0.9123]], "relaxed_in": "r²SCAN", "starting_structure": "a calculated one from the Materials Project"}, "ground_state": {"method": "r²SCAN", "program": "dft", "energy_above_hull_meV_per_atom": 0, "magnetic_order": "none"}, "notes_on_the_results": {"notes": ["The zone's boundary is listed only where a wave doubles the cell. The softest mode there has 33% of its kinetic energy on O, 33% on U and 27% on Cs, and moves the atoms mostly perpendicular to c.", "A mode at Γ or on the zone's boundary is too soft, beside the calculation's noise, to be sure of its frequency or that it's real, so the displacements are unsettled and may be far off, and the sums at 50 to 200 K are less sure than the rest."]}, "run_times": {"this_property": ["r²SCAN single point (32 atoms, 4×4×4 k-mesh): 45 s on 4 vCPUs (AMD EPYC).", "r²SCAN single point, 79 runs: from 51 s (32 atoms, 4×4×4 k-mesh) to 3.3 min (64 atoms, 32 k-points) on 16 vCPUs, summing to 2.7 h.", "r²SCAN DFPT permittivity and Born charges with their ground state (32 atoms, 3×3×3 k-mesh): 2.0 min on 16 vCPUs (AMD EPYC).", "phonopy, phonon spectrum and thermal properties from given force constants (32 atoms): 5 s on 4 vCPUs (AMD EPYC).", "phonopy, phonon density of states from given force constants (32 atoms): 3 s on 4 vCPUs (AMD EPYC).", "phonopy, phonon dispersion from given force constants (32 atoms): 2 s on 4 vCPUs (AMD EPYC).", "Together these used 43 vCPU-hours."]}}